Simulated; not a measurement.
{"formula": "CaMgB6O8(OH)6·3H2O", "space_group": "P2/c", "property": "relaxed structure and formation energy", "method": {"name": "r²SCAN", "program": "dft", "known_error": "On oxides and halides in our tests, it missed measured formation enthalpies by 0.07 eV per atom and volumes by 1% on average. Its competing phases and elements may have used any of our builds. Put on one zero, their energies agreed within 0.13 meV per atom in nine of ten, but about one magnetic run in fifty ended in another state."}, "notes": ["A learned potential took the relaxation's first steps, and DFT finished it. No distortion of lower symmetry was looked for, except any that an order of spins or orbitals brings, so the crystal may be unstable against one.", "The hull is built from a list of measured and predicted phases of these elements, in the same method. Most of those were relaxed by a learned potential and then loosely by DFT, which in a few left the potential's cell as it was.", "The formation energy leaves out zero-point energy, which matters with so much hydrogen.", "A label such as H1 counts that element's sites, in the structure's order.", "Our list of phases has no other structure of this formula, so none was compared.", "The gap in r²SCAN is typically 20 to 30% too narrow, by our tests."], "structure": {"cell": {"a": 11.73, "b": 6.665, "c": 8.218, "beta": 102.67}, "sites": [["Ca", "2e", 0, 0.0243, 0.25], ["Mg", "2b", 0.5, 0.5, 0], ["H", "4g", 0.0593, 0.334, 0.0107], ["H", "4g", 0.1551, 0.5074, 0.2217], ["H", "4g", 0.2818, 0.4734, 0.5278], ["H", "4g", 0.4003, 0.1277, 0.9499], ["H", "4g", 0.4307, 0.287, 0.2399], ["H", "4g", 0.4775, 0.1465, 0.5985], ["B", "4g", 0.1157, 0.2615, 0.5505], ["B", "4g", 0.2684, 0.0043, 0.656], ["B", "4g", 0.2758, 0.2135, 0.4074], ["O", "2f", 0.5, 0.3767, 0.25], ["O", "4g", 0.0097, 0.2166, 0.973], ["O", "4g", 0.1458, 0.4684, 0.6037], ["O", "4g", 0.1514, 0.2292, 0.3931], ["O", "4g", 0.1741, 0.1126, 0.6784], ["O", "4g", 0.3095, 0.1592, 0.2524], ["O", "4g", 0.3253, 0.0528, 0.5321], ["O", "4g", 0.3321, 0.4085, 0.4631], ["O", "4g", 0.451, 0.2201, 0.9043]], "relaxed_in": "r²SCAN", "before_relaxation": {"source": "a calculated one from the Materials Project", "space_group": "P2/c", "cell": {"a": 11.805, "b": 6.701, "c": 8.338, "beta": 102.11}, "sites": [["Ca", "2e", 0, 0.0209, 0.25], ["Mg", "2b", 0.5, 0.5, 0], ["H", "4g", 0.0597, 0.3367, 0.0039], ["H", "4g", 0.1502, 0.4879, 0.2091], ["H", "4g", 0.2792, 0.4719, 0.5246], ["H", "4g", 0.4009, 0.1293, 0.9518], ["H", "4g", 0.4304, 0.2898, 0.2394], ["H", "4g", 0.4735, 0.151, 0.5907], ["B", "4g", 0.1158, 0.2648, 0.5492], ["B", "4g", 0.2686, 0.0062, 0.6551], ["B", "4g", 0.2758, 0.211, 0.4063], ["O", "2f", 0.5, 0.38, 0.25], ["O", "4g", 0.0085, 0.2185, 0.9688], ["O", "4g", 0.1452, 0.4763, 0.5948], ["O", "4g", 0.151, 0.2283, 0.3921], ["O", "4g", 0.1759, 0.1198, 0.678], ["O", "4g", 0.3092, 0.1567, 0.2517], ["O", "4g", 0.3245, 0.0483, 0.5286], ["O", "4g", 0.3323, 0.4044, 0.4638], ["O", "4g", 0.4533, 0.2229, 0.9086]]}}, "values": {"formation_energy_eV_per_atom": -1.959, "energy_above_hull_meV_per_atom": 0, "cohesive_energy_eV_per_atom": 5.13, "band_gap_eV": 6.11, "gap_is_direct": false, "least_direct_gap_eV": 6.14, "density_g_per_cm3": 2.19, "volume_Å3_per_atom": 8.47, "magnetic_order": "none", "dimensions_of_bonding": 3, "is_polar": false, "nearest_neighbours_Å": {"H–O": 0.97, "B–O": 1.37, "Mg–O": 2.02, "Ca–O": 2.34}, "neighbours": {"Ca": "8 O (2 at 2.34, 4 at 2.42 and 2 at 2.64 Å)", "Mg": "6 O (2 at 2.02, 2 at 2.06 and 2 at 2.21 Å) [MgO₆ octahedron, angles 87 to 93°]", "H1, H4 and H5": "1 O at 0.98 to 1.00 Å, facing 1 O at 1.68 to 1.73 Å (O–H···O 170 to 173°)", "H2": "1 O at 0.97 Å, facing 1 O at 2.34 Å (O–H···O 137°)", "H3 and H6": "1 O at 0.98 Å, facing 1 O at 1.84 to 1.86 Å (O–H···O 148 to 160°)", "B1 and B3": "4 O at 1.44 to 1.51 Å", "B2": "3 O at 1.37 Å", "O1": "2 H at 1.00 Å (106° apart) and 2 Mg at 2.21 Å (Mg–O–Mg 136°)", "O2": "1 H at 0.98 Å, 1 B at 1.47 Å and 2 Ca at 2.42 and 2.64 Å", "O3": "1 H at 0.97 Å and 1 B at 1.47 Å", "O4 and O5": "2 B at 1.37 to 1.50 Å (115 to 121° apart) and 1 Ca at 2.34 to 2.42 Å", "O6 and O7": "2 B at 1.37 to 1.51 Å (120 to 125° apart)", "O8": "1 H at 0.98 Å, 1 B at 1.48 Å and 1 Mg at 2.02 Å", "O9": "2 H at 0.98 and 0.99 Å (107° apart) and 1 Mg at 2.06 Å"}, "lowest_mixture_of_other_formulas": [{"formula": "MgB2O(OH)6", "space_group": "P4_2/n", "share_of_atoms": 0.432, "formation_energy_eV_per_atom": -1.815, "structure_is_from": "the Materials Project"}, {"formula": "CaB3O4(OH)3", "space_group": "P2_1/c", "share_of_atoms": 0.378, "formation_energy_eV_per_atom": -2.289, "structure_is_from": "the Materials Project"}, {"formula": "H3BO3", "space_group": "P3_2", "share_of_atoms": 0.189, "formation_energy_eV_per_atom": -1.61, "structure_is_from": "the Materials Project"}], "energy_above_that_mixture_meV_per_atom": -4}, "measured": ["Measured at an unlisted temperature: a = 11.769 Å, b = 6.684 Å, c = 8.235 Å and β = 102.59° (Sabelli and Stoppioni, The Canadian Mineralogist 16, 75, 1978; COD 9004126). The relaxed volume is 0.8% smaller. Only the cell is compared, since that entry's coordinates are uncertain.", "Measured: density 2.167 g/cm³ (hydroboracite, 293 K).", "Measured: density 2.15 g/cm³ (hydroboracite, measured specific gravity).", "Measured: volume 8.54 Å³/atom (diffraction)."], "notes_on_the_results": {"notes": ["Through its 8 O, Ca shares edges with 2 Ca and 4 B, and corners with 4 B. Through its 6 O, Mg shares corners with 2 Mg (Mg–O–Mg 136°) and 2 B. Through its 4 O, B1 shares edges with 2 Ca, and corners with 2 B (B–O–B 115 to 121°). Through its 3 O, B2 shares corners with 1 Ca and 3 B (B–O–B 120 to 125°). Through its 4 O, B3 shares corners with 1 Ca, 1 Mg and 3 B (B–O–B 115 to 125°).", "The formation energy is relative to fcc Ca, hcp Mg, H₂ molecules, α-rhombohedral B and O₂ molecules.", "The relaxed crystal is itself among the listed phases, one from the Materials Project, and the Materials Project or the COD lists a sample in its space group.", "No moments survive from a start with parallel spins.", "The band gap is indirect, from the zone-boundary point k = (0.5, 0, 0) to Γ. At their nearest, the two edges' k-points lie 0.27 Å⁻¹ apart. The least direct gap lies at Γ. Here k is in the reciprocal axes of the conventional cell."]}, "run_times": {"relaxation_and_ground_state": ["The learned potential PET-MAD, first guess at the structure, which DFT may not use (74 atoms): 19 s on 4 vCPUs (Intel Xeon).", "r²SCAN single point, 2 runs (74 atoms): 14 s (18 k-points, spin-polarised) and 20 s (60 k-points) on 16 vCPUs (AMD EPYC).", "r²SCAN relaxation (74 atoms, 18 k-points, 6 steps): 19 s on 16 vCPUs (AMD EPYC).", "r²SCAN single point with band energies, 2 runs (74 atoms, 18 k-points): 12 s (bands at 10 k-points) and 28 s (bands at 44 k-points) on 16 vCPUs (AMD EPYC).", "Together these used 26 vCPU-minutes."]}}